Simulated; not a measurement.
{"formula": "Sc2CoInC", "space_group": "P4/mmm", "property": "magnetocrystalline anisotropy and orbital moments", "method": {"name": "r²SCAN with spin–orbit coupling, in the projected form, by second variation, summed by tetrahedra", "program": "dft", "known_error": "On 20 ferromagnetic metals in our tests, given their measured structures and orders, it had the measured easy direction for 16 and the anisotropy constant within a factor of two for 10, but another order can reverse its sign. r²SCAN has no unique form for spins that can tilt. On 60 random magnets with small cells, in the DFT code but with smearing, older PAW data and coarser k-meshes, the spin–orbit part in its multicollinear form, which we trust less, differed from the projected form's by a median of 21%, and had the other sign for 6. In the projected form, second variation came within 10% of self-consistent runs for 56 of the 58 of those that had both."}, "notes": ["The anisotropy is for 0 K, and includes the dipolar energy. We haven't tested the orbital moments against measurements.", "The remaining notes are on the crystal's structure and ground state.", "r²SCAN puts the magnetic metals Cr, Fe and Co too low in energy beside many of their compounds, so one that has been made can seem unstable, most of all where that element is among its competing phases.", "r²SCAN can give a metal moments that are too large, or that the real one lacks, and can choose the wrong order."], "caution": "Some of these results are doubtful; see the notes after them.", "structure": {"cell": {"a": 4.59, "c": 3.835}, "sites": [["Sc", "2e", 0, 0.5, 0.5], ["Co", "1a", 0, 0, 0], ["In", "1c", 0.5, 0.5, 0], ["C", "1b", 0, 0, 0.5]], "relaxed_in": "r²SCAN", "starting_structure": "a calculated one from the Alexandria database"}, "values": {"anisotropy_constant_MJ_per_m3": 0.074, "anisotropy_energy_meV_per_magnetic_atom": 0.037, "easy_axis": "c", "hard_axis": "b", "direction_is_clear_of_the_k_point_error": true, "orbital_moments_μB": {"spins along c": {"Sc": 0.006, "Co": 0.085, "C": -0.002}, "spins along a": {"Sc": -0.001, "Co": 0.067, "C": 0.003}}}, "ground_state": {"method": "r²SCAN", "program": "dft", "energy_above_hull_meV_per_atom": 83, "magnetic_order": "antiferromagnetic"}, "notes_on_the_results": {"notes": ["In the calculated order, spins are parallel out to 3.83 Å, and opposed in half of the Co–Co pairs at 4.59 Å and in half at 5.98 Å. The real crystal's pattern can be another.", "Spin–orbit coupling is added to the collinear state by second variation. In r²SCAN the spin moments within atomic spheres are Sc ±0.03 and 0.00; Co ±1.69; C ±0.11 μB.", "The easiest direction is c. Spins along a cost 0.0372 meV per magnetic atom more, and along b, the hardest, 0.1441. The barrier between the first two is K = 0.074 MJ/m³, to within about 0.003 from the k-points and how they are summed. The order has less symmetry than the crystal, and this is for the domain whose spins are reversed by the shortest step along b and kept by that along a.", "In meV per magnetic atom, the energy along a less that along c is made of +0.0291 from spin–orbit coupling in second variation with smearing, −0.0030 from removing the smearing and +0.0110 from the dipolar fields between the atoms (without a sample's shape). Half the change in each element's spin–orbit energy is Sc +0.0030, Co +0.1166, In −0.0844, C −0.0078. That splits what two elements cause together equally between them, and would add up to the first part if second order were exact.", "Orbital moments are means over a site's atoms, projected on orthogonalised (Löwdin) atomic orbitals, in second variation, and positive where parallel to the atom's spin.", "The elements' parts nearly cancel, so second variation may be far off a self-consistent result.", "The dipolar part is summed over the spin density of the run without spin–orbit coupling. It leaves out each atom's field on itself, taking an atom to be all the points that lie nearest to it. With touching spheres as the atoms, it would be +0.0077 meV per magnetic atom, in place of +0.0110.", "In its projected form, r²SCAN sees the spin density only along the direction that is being tested, so a tilt of the spins away from that direction has no exchange field.", "The finest k-mesh has 2,048 points. The directions' energies are summed on it by tetrahedra, which have no smearing but converge more slowly with the k-mesh. The density, the spin and orbital moments and the elements' shares have a Gaussian smearing of 0.1 eV. The PAW data and the cutoff, of 561 eV, are the defaults of the DFT code."]}, "run_times": {"this_property": ["r²SCAN single point (10 atoms, 256 k-points, spin-polarised): 26 s on 4 vCPUs (AMD EPYC).", "NumPy and SciPy, dipolar sum over the spin density: 4 s on 4 vCPUs (AMD EPYC).", "r²SCAN single point with force-theorem magnetic anisotropy, continued from the converged state, 2 runs (10 atoms, 256 k-points, spin-polarised): 59 s and 3.3 min (2,048-point k-mesh for the non-self-consistent bands) on 4 vCPUs (AMD EPYC).", "Together these used 19 vCPU-minutes."]}}